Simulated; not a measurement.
{"formula": "Na3Ag3HgF8", "space_group": "R-3m", "property": "relaxed structure and formation energy", "method": {"name": "r²SCAN", "program": "dft", "known_error": "On oxides and halides in our tests, it missed measured formation enthalpies by 0.07 eV per atom and volumes by 1% on average. Its competing phases and elements may have used any of our builds. Put on one zero, their energies agreed within 0.13 meV per atom in nine of ten, but about one magnetic run in fifty ended in another state."}, "notes": ["The values with spin–orbit coupling rest on a further run, with no atom moved. All the others leave it out.", "The hull is built from a list of measured and predicted phases of these elements, in the same method. Most of those were relaxed by a learned potential and then loosely by DFT, which in a few left the potential's cell as it was.", "In our tests the cohesive energies of 22 transition metals missed by 0.4 eV per atom on average, and a compound carries its elements' errors in proportion.", "A label such as F1 counts that element's sites, in the structure's order.", "The formation energy is relative to bcc Na, fcc Ag, solid Hg and F₂ molecules.", "Our list of phases has no other structure of this formula, so none was compared.", "r²SCAN puts Cu's and Ag's filled d levels too high, so such a compound's gap is typically 1 to 2 eV too narrow, and can close."], "values": {"formation_energy_eV_per_atom": -1.926, "energy_above_hull_meV_per_atom": 42, "cohesive_energy_eV_per_atom": 3.21, "band_gap_eV": 1.65, "gap_is_direct": true, "least_direct_gap_eV": 1.65, "density_g_per_cm3": 5.63, "volume_Å3_per_atom": 14.66, "magnetic_order": "none", "formation_energy_with_spin_orbit_eV_per_atom": -1.92, "band_gap_with_spin_orbit_eV": 1.57, "least_direct_gap_with_spin_orbit_eV": 1.57, "dimensions_of_bonding": 3, "is_polar": false, "nearest_neighbours_Å": {"Hg–F": 2.29, "Na–F": 2.31, "Ag–F": 2.49}, "neighbours": {"Na": "6 F at 2.31 Å [NaF₆ octahedron, angles 87 to 93°]", "Ag": "6 F (2 at 2.49 and 4 at 2.50 Å) [AgF₆ octahedron, angles 84 to 96°]", "Hg": "6 F at 2.29 Å [HgF₆ octahedron]", "F1": "3 Na at 2.31 Å and 3 Ag at 2.49 Å", "F2": "1 Hg at 2.29 Å, 2 Na at 2.31 Å and 2 Ag at 2.50 Å"}, "shortest_distances_of_other_pairs_Å": {"Na–Na": 3.34, "Na–Hg": 3.34, "Ag–Ag": 3.34, "Na–Ag": 3.44, "Ag–Hg": 3.44}, "lowest_mixture_of_other_formulas": [{"formula": "NaAgF2", "space_group": "P6_3/mmc", "share_of_atoms": 0.8, "formation_energy_eV_per_atom": -2.056, "structure_is_by_analogy": true}, {"formula": "HgF2", "space_group": "Fm-3m", "share_of_atoms": 0.2, "formation_energy_eV_per_atom": -1.614, "structure_is_from": "the Materials Project"}], "energy_above_that_mixture_meV_per_atom": 42}, "structure": {"cell": {"a": 6.681, "c": 17.07}, "sites": [["Na", "9d", 0.5, 0, 0.5], ["Ag", "9e", 0.5, 0, 0], ["Hg", "3b", 0, 0, 0.5], ["F", "6c", 0, 0, 0.2407], ["F", "18h", 0.1659, 0.8341, 0.5736]], "relaxed_in": "r²SCAN", "before_relaxation": {"source": "a calculated one from the Alexandria database", "space_group": "C2/m", "cell": {"a": 11.754, "b": 6.905, "c": 7.156, "beta": 125.67}, "sites": [["Na", "2a", 0, 0, 0], ["Na", "4e", 0.25, 0.25, 0], ["Ag", "2d", 0, 0.5, 0.5], ["Ag", "4f", 0.25, 0.25, 0.5], ["Hg", "2b", 0, 0.5, 0], ["F", "4i", 0.2481, 0, 0.2226], ["F", "4i", 0.2605, 0, 0.7836], ["F", "8j", 0.0028, 0.2496, 0.7786]]}}, "notes_on_the_results": {"notes": ["DFT reaches this structure both by itself and after a learned potential has taken the relaxation's first steps. No distortion of lower symmetry was looked for, except any that an order of spins or orbitals brings, so the crystal may be unstable against one.", "The crystal's relaxation began in space group C2/m with 15 atoms in the primitive cell, and ended within 0.03 Å of the higher symmetry of space group R-3m.", "Through its 6 F, Na shares edges with 4 Na, 4 Ag and 2 Hg, and corners with 6 Ag. Through its 6 F, Ag shares edges with 4 Na, 4 Ag and 2 Hg, and corners with 6 Na. Through its 6 F, Hg shares edges with 6 Na and 6 Ag.", "No moments survive from a start with parallel spins.", "The band gap is direct, at Γ."]}, "run_times": {"relaxation_and_ground_state": ["The learned potential PET-MAD, first guess at the structure, which DFT may not use (15 atoms): 12 s on 4 vCPUs (AMD EPYC).", "r²SCAN single point, 3 runs (15 atoms): from 23 s (3×3×3 k-mesh) to 29 s (48 k-points, spin-polarised) on 4 vCPUs (Intel Xeon), summing to 80 s.", "r²SCAN relaxation, 3 runs (15 atoms): from 8 s (48 k-points, 4 steps) to 13 s (180 k-points, 2 steps) on 16 vCPUs (Intel Xeon), summing to 34 s.", "r²SCAN relaxation (15 atoms, 3×3×3 k-mesh, 6 steps): 55 s on 4 vCPUs (Intel Xeon).", "r²SCAN single point with band energies (15 atoms, 48 k-points, bands at 68 k-points): 9 s on 16 vCPUs (Intel Xeon).", "r²SCAN single point with band energies (15 atoms, 48 k-points, bands at 5 k-points): 9 s on 4 vCPUs (Intel Xeon).", "r²SCAN+SOC single point with band energies (15 atoms, 3×3×3 k-mesh, bands at 10 k-points): 11 s on 16 vCPUs (Intel Xeon).", "Together these used 25 vCPU-minutes."]}}